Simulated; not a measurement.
{"formula": "RhZnGa", "space_group": "Pmmm", "property": "Bader charges", "method": {"name": "r²SCAN, with Bader's analysis of the density", "program": "our DFT code", "known_error": "In our tests on over 100 crystals, our DFT code's and VASP's mean charges of an element differed by 0.01 e in the median, and by about 0.3 e at most, in perchlorates, where our DFT code's match a calculation with all the electrons."}, "notes": ["A Bader charge is not an oxidation state: in a salt it's usually smaller, and in an alloy it also counts how the atoms share the space.", "Our own script averages the atoms' charges, and gives any maximum of the density on a bond between two like atoms of a non-metal or metalloid to those atoms.", "Electrons between the atoms, as in an electride, count as an atom's unless the density has a maximum there."], "values": {"mean_charges_e": {"Rh": -0.82, "Zn": 0.37, "Ga": 0.45}, "mean_basin_volumes_Å3": {"Rh": 18.7, "Zn": 15.4, "Ga": 15.9}}, "structure": {"cell": {"a": 2.798, "b": 4.147, "c": 4.307}, "sites": [["Rh", "1a", 0, 0, 0], ["Zn", "1d", 0.5, 0, 0.5], ["Ga", "1f", 0.5, 0.5, 0]], "relaxed_in": "r²SCAN", "starting_structure": "a calculated one from the Alexandria database"}, "ground_state": {"method": "r²SCAN", "program": "our DFT code", "energy_above_hull_meV_per_atom": 28, "magnetic_order": "none"}, "run_times": {"this_property": ["Our DFT code, r²SCAN single point with Bader charges (3 atoms, 4,114 k-points): 22 s on 4 vCPUs (AMD EPYC)."]}}